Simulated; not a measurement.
{"formula": "Y3Co4Al4", "space_group": "I-43m", "property": "orbital make-up of the electronic states", "method": {"name": "r²SCAN, with Löwdin's projections of the states", "program": "our DFT code", "known_error": "In our tests on 61 crystals, our DFT code and VASP agreed within 0.05 eV on a centre and 1 point on a share nine times in ten, but another choice of orbitals often changes a share by 10 to 60% of itself, and typically moves a centre by 0.1 eV, or by 0.3 for an early metal's d and 0.7 for a metal's p."}, "notes": ["Our DFT code projects the states on free atoms' orbitals, made orthogonal by Löwdin's method, and our own script averages over energy, so counts and shares are approximate.", "A shell's centre is the mean energy of the middle 80% of its filled states, over all its element's atoms, and its marks are the means around their 10% and 90% points. Its count includes its share of the bonds, so a formally empty shell has one too.", "Energies are from the Fermi level, and states are counted down to −12 eV, or −17 for Y 4d and Al 3p. A shell may have gaps between its marks, so its centre is a mean and needn't be a level. Weight in a distant band can pull a mark far out, and the centre too.", "Densities of states are of both spins, and are converged to about 5%, except beside narrow peaks and in dips. Those at the Fermi level are averaged over about 0.1 eV, so beside a steep edge they take in its tail.", "The rest of the states lies in shells that aren't named, such as most elements' outer s, or in no orbital, as between the atoms. Most metals' empty p shells aren't projected on, so their neighbours' counts and shares take in part of that weight.", "The d shell of Y is wide enough to take in part of the neighbours' states, so its weight in the filled states and at the Fermi level can be too high.", "The remaining notes are on the crystal's structure and ground state.", "r²SCAN puts the magnetic metals Cr, Fe and Co too low in energy beside many of their compounds, so one that has been made can seem unstable, most of all where that element is among its competing phases."], "caution": "The crystal's structure or ground state is in some doubt; see the notes after the results.", "values": {"filled_shells": {"Y 4d": {"electrons_per_atom": 2.2, "centre_eV": -2.13, "lower_mark_eV": -5.3, "upper_mark_eV": -0.3}, "Co 3d": {"electrons_per_atom": 8.0, "centre_eV": -1.72, "lower_mark_eV": -3.3, "upper_mark_eV": -0.5}, "Al 3p": {"electrons_per_atom": 2.3, "centre_eV": -2.41, "lower_mark_eV": -5.0, "upper_mark_eV": -0.6}}, "states_at_the_fermi_level_per_eV_per_atom": 0.71, "mean_states_per_eV_per_atom_in_ranges_from_the_fermi_level": {"−1.5 to 0 eV": 1.27, "−0.3 to 0 eV": 0.91, "0 to 0.3 eV": 0.52, "0 to 1.5 eV": 0.53}, "shares_at_the_fermi_level_percent": {"Co 3d": 44, "Y 4d": 27, "Al 3p": 19, "the rest": 10}, "states_at_the_fermi_level_per_eV_per_atom_of_its_element": {"Y 4d": 0.7, "Co 3d": 0.85, "Al 3p": 0.37}}, "structure": {"cell": {"a": 7.281}, "sites": [["Y", "6b", 0, 0.5, 0.5], ["Co", "8c", 0.1203, 0.1203, 0.1203], ["Al", "8c", 0.3028, 0.3028, 0.3028]], "relaxed_in": "r²SCAN", "starting_structure": "a calculated one from the Alexandria database"}, "ground_state": {"method": "r²SCAN", "program": "our DFT code", "energy_above_hull_meV_per_atom": 67, "magnetic_order": "antiferromagnetic"}, "notes_on_the_results": {"notes": ["Within 1.5 eV of the Fermi level the density of states, per eV and atom and averaged over about 0.1 eV, is highest (1.92) at −1.15 eV. It stays above half of that from −2.58 to −0.43 eV, which reaches beyond those 1.5 eV. Within 1.5 eV of the Fermi level it is lowest (0.34) at +0.55 eV.", "The remaining notes are on the crystal's structure and ground state.", "DFT often gives a metal weak moments that the real one lacks, so this one's may not be real.", "In its magnetic order, a distortion strains the crystal by up to 0.7% and shifts atoms by up to 0.03 Å, which is averaged out in the structure that is given."]}, "run_times": {"this_property": ["Our DFT code, r²SCAN single point with density of states (22 atoms, 144 k-points, 847-point k-mesh for the density of states, spin-polarised): 3.0 min on 16 vCPUs (AMD EPYC)."]}}